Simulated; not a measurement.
{"formula": "YMg9Pd3", "space_group": "C2/m", "property": "optical response and colour of a metal", "method": {"name": "r²SCAN", "program": "dft", "known_error": "In our tests on 21 metals, its reflectance near 633 nm missed the measured one by 4 percentage points in the median, but by 19 to 28 in copper, TiN and AuAl₂, and in an earlier test by 38 in VN."}, "notes": ["The spectrum is that of independent particles, without local fields or spin–orbit coupling. The free electrons' damping isn't calculated, but taken as 0.1 eV. The transitions between bands are smeared by 0.1 eV, and their lifetimes, which would smooth peaks and dips, are left out.", "A reflectance is a flat surface's at normal incidence, and the colour is that of its mirror reflection in daylight. They and ε are means over polarisations. The film is free-standing and has that mean ε, and the sunlight is AM1.5G. The sphere is far smaller than the wavelength, and a value for a range is a mean over photon energy. The dip is the lowest clear local minimum from 390 to 750 nm, and its place is only rough.", "The lowest plasmon is taken as the first energy at which ε₁ rises through zero with an ε₂ under 2, or under 5 if that zero is sharp. The strongest peak of energy loss can lie far higher. Over 8 eV ε₁ often grazes zero, so the plasmon can be many eV wide, and another zero could have counted. Its energy hasn't been tested against measurement."], "structure": {"cell": {"a": 5.599, "b": 13.763, "c": 7.247, "beta": 112.09}, "sites": [["Y", "2a", 0, 0, 0], ["Mg", "2c", 0, 0, 0.5], ["Mg", "8j", 0.0938, 0.3885, 0.2111], ["Mg", "8j", 0.1686, 0.1762, 0.3272], ["Pd", "2d", 0, 0.5, 0.5], ["Pd", "4e", 0.25, 0.25, 0]], "relaxed_in": "r²SCAN", "starting_structure": "a calculated one from the Alexandria database"}, "values": {"unscreened_plasma_energy_of_free_electrons_eV": 4.07, "least_unscreened_plasma_energy_over_polarisations_eV": 3.76, "polarisation_of_plasmon_and_onset": "in the direction in which the crystal conducts best", "lowest_plasmon_eV": 11.06, "interband_onset_eV": null, "reflectance_percent": {"450 nm": 52, "550 nm": 68, "633 nm": 73, "650 nm": 74}, "permittivity_at_633_nm": {"ε1": -12, "ε2": 10}, "dip_in_reflectance": {"wavelength_nm": 420, "reflectance_percent": 49}, "interband_ε2": {"0.5 eV": 165, "0.75 eV": 74, "1 eV": 37, "1.25 eV": 22, "1.5 eV": 14, "2 eV": 9.6, "3 eV": 8.5, "5 eV": 3.3}, "plasmonic_quality_−ε1/ε2_at_633_nm": 1.2, "colour_CIELAB": {"L*": 86, "a*": -1, "b*": 13, "C*": 13}, "sunlight_absorbed_by_an_opaque_piece_percent": 26, "daylight_through_a_10_nm_film_percent": 39, "width_of_hyperbolic_range_eV": 0.0, "absorption_of_a_small_sphere_in_water_um2_per_um3": {"400 to 700 nm": 27, "700 to 1350 nm": 3.1}, "mean_interband_ε2_from_800_to_2500_nm": 52}, "ground_state": {"method": "r²SCAN", "program": "dft", "energy_above_hull_meV_per_atom": 50, "magnetic_order": "none"}, "notes_on_the_results": {"notes": ["The free electrons' plasma energy is 4.07 eV (4.4 perpendicular to the ab plane, 4.0 along b and 3.8 along a). The plasmon is given for light polarised in the direction in which the crystal conducts best. With the transitions between bands, the lowest plasmon lies at 11.06 eV, where that polarisation's ε₁ rises through zero and ε₂, with the free electrons' part, is 0.77.", "For light polarised in the direction in which the crystal conducts best, the ε₂ of the transitions between bands is already over 1 at 0.3 eV, the lowest energy that is looked at, so no onset is given. A clear window, in which it stays under 1 just above the plasmon, is looked for only where the plasmon lies under 5 eV.", "At 633 nm, depending on the polarisation, the reflectance runs from 69 to 76%, a contrast of 7 points.", "The absorption of a small sphere of it in water has no strong, clear peak between 0.5 and 5 eV, but rises to 160 μm² per μm³ by 5 eV. The sphere's plasmon needs ε₁ near −3.5 and a small ε₂."]}, "run_times": {"this_property": ["r²SCAN single point with independent-particle optics (13 atoms, 240 k-points, 175 bands, k·p interpolation between the k-points): 70 s on 16 vCPUs (AMD EPYC)."]}}